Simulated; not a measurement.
{"formula": "LaSiBi", "space_group": "Cmcm", "property": "plasma frequency and Fermi velocity", "method": {"name": "r²SCAN+rVV10", "program": "The DFT code and BoltzTraP2 26.3.1", "known_error": "In our tests on 28 metals, its plasma frequencies missed the measured ones by 13% in the median and were mostly too high, most of all in the magnets Fe and FeSn, at 1.7 and 2.6 times the measured."}, "notes": ["BoltzTraP2 interpolated the bands from 4027 irreducible k-points. The sums over the Fermi surface are at 300 K, without spin–orbit coupling. The plasma frequency is Drude's, unscreened. All electrons are taken to have one mean free path λ, which isn't calculated. Correlations that make electrons heavier are left out."], "structure": {"cell": {"a": 4.372, "b": 17.617, "c": 4.331}, "sites": [["La", "4c", 0, 0.1, 0.25], ["Si", "4c", 0, 0.4697, 0.25], ["Bi", "4c", 0, 0.3181, 0.25]], "relaxed_in": "r²SCAN+rVV10", "starting_structure": "a calculated one from the Alexandria database"}, "values": {"plasma_frequency_eV": 3.33, "rms_fermi_velocity_1e5_m_per_s": 5.69, "resistivity_times_mean_free_path_1e-16_ohm_m2": 27.3, "lowest_plasma_frequency_eV": 2.76, "highest_plasma_frequency_eV": 3.96, "resistivity_times_mean_free_path_along_best_axis_1e-16_ohm_m2": 20.0, "resistivity_times_mean_free_path_along_worst_axis_1e-16_ohm_m2": 37.4}, "ground_state": {"method": "r²SCAN+rVV10", "program": "dft", "energy_above_hull_meV_per_atom": 132, "magnetic_order": "none"}, "notes_on_the_results": {"notes": ["The plasma frequency is 3.96 eV along c, 3.17 along a and 2.76 along b, with a root mean square of 3.33. On their own k-mesh, these sums have 0.37 states per eV and atom at the Fermi level.", "The resistivity times λ is 20.0 × 10⁻¹⁶ Ω m² along c, 30.1 along a and 37.4 along b, with a harmonic mean of 27.3."]}, "run_times": {"this_property": ["r²SCAN+rVV10 single point with band energies (6 atoms, 270 k-points, bands at 88 k-points): 12 s on 4 vCPUs (AMD EPYC).", "r²SCAN+rVV10 single point with band energies, 9 runs (6 atoms, 270 k-points): from 9 s (bands at 216 k-points) to 26 s (bands at 2,013 k-points) on 16 vCPUs (AMD EPYC), summing to 2.2 min.", "BoltzTraP2, band interpolation and Boltzmann transport, 4 runs (6 atoms, 4 bands): from 4 s (216 irreducible k-points) to 11 s (1,454 irreducible k-points) on 4 vCPUs (AMD EPYC), summing to 26 s.", "BoltzTraP2, band interpolation and Boltzmann transport (6 atoms, 4 bands, 4,027 irreducible k-points): 46 s on 32 vCPUs (Intel Xeon).", "Together these used 63 vCPU-minutes."]}}